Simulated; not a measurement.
{"material": "amorphous Ta₇₁Hf₂₂Zr₇ oxide", "family": "optical oxide films and glasses", "design": {"base": "Ta", "second": "Zr", "second_percent": 7, "third": "Hf", "third_percent": 22, "fourth": null, "fourth_percent": 0}, "nominal_atomic_percent": {"Hf": 6.56, "O": 70.19, "Ta": 21.16, "Zr": 2.09}, "method": "One cell of this glass, which learned potentials quenched from the melt and DFT then relaxed. One cell's values scatter about the glass's. Springs kept the hot anions from pairing. So fast a quench leaves more disorder than a real glass has, and the composition may really crystallise or unmix. VASP then calculated the cells in r²SCAN+rVV10 at one k-point, without spin. A cell counts as relaxed if no force is over 0.15 eV/Å. A learned potential proposes how the ions follow a strain or a field, and directions in which it slides are pinned. That can leave one cell's modulus a fifth too high. The moduli are Voigt's averages, an upper bound. Neighbours are counted within 1.32 times the cation's usual distance to its three nearest anions, and their means are over the cations. The mean bond length averages each kind of bond's median. The formation energy is from the elements' crystals and molecules, whose runs had their own cutoff and k-meshes, with no correction. The electrons' responses are plain r²SCAN's. The spectrum is of independent electrons on a finer mesh, with the empty bands raised by HSE06's shift. Tauc's line is fitted where α is 30,000 to 200,000 per cm, and no gap is given where it ends well below the cells' lowest transitions. The index is at 633 nm, from ε∞ in a finite field, with that spectrum's dispersion.", "check_against_measurements": {"summary": "Against measurements on dense films and bulk glasses of oxides and oxynitrides, this method's mean error, and its root-mean-square error in a change, were: density 1% low and 5% (45 cases); Young's modulus 18% low and 21% (29 cases); index 1% high and 3% (34 cases); dielectric constant κ 3% low and 37% (76 cases); Tauc gap 13% low and 23% (31 cases, and 1 with no value). Over amorphous materials of all sorts, they were 1% high and 2% for 50 bond lengths, and 1% high and 13% for 53 coordination numbers. No formation energy or thermal conductivity was compared.", "properties": {"density": {"bar": "met", "least_change_taken_as_resolved": "12%"}, "Young's modulus": {"bar": "missed, with an error in a change of 21% (23% among films), against a bar of 11% and 64% for predicting no change", "least_change_taken_as_resolved": "26%"}, "refractive index": {"bar": "missed, with an error in a change of 4.1% among films, against a bar of 3.5% and 19% for predicting no change", "least_change_taken_as_resolved": "7%"}, "dielectric constant κ": {"bar": "missed, with an error in a change of 37% (45% among films), against a bar of 15% and 90% for predicting no change", "least_change_taken_as_resolved": "57%"}, "Tauc gap": {"bar": "missed, with an error in a change of 23%, against a bar of 9% and 39% for predicting no change", "least_change_taken_as_resolved": "26%"}, "mean bond length": {"bar": "missed, with an error in a change of 2.7% among films, against a bar of 2% and 22% for predicting no change", "least_change_taken_as_resolved": "4%"}, "mean coordination number": {"bar": "missed, with an error in a change of 13% (15% among films), against a bar of 10% and 69% for predicting no change", "least_change_taken_as_resolved": "17%"}}}, "atoms_in_the_cell": {"Hf": 6, "O": 71, "Ta": 22, "Zr": 2}, "density_g_per_cm3": 7.615, "youngs_modulus_gpa": 82.989, "mean_coordination": 5.833, "mean_bond_length_angstrom": 1.997, "formation_energy_ev_per_atom": -3.17, "bulk_modulus_gpa": 63.873, "shear_modulus_gpa": 32.33, "failures": [], "structure_from_the_learned_potential": {"cubic_cell_side_angstrom": 11.291, "positions_angstrom": {"Hf": [[7.885, 10.08, 8.4], [1.48, 10.904, 4.52], [8.1, 0.565, 5.281], [5.144, 8.086, 2.124], [10.379, 2.948, 11.07], [10.652, 9.943, 7.066]], "O": [[5.061, 10.302, 10.899], [10.814, 0.986, 10.443], [7.064, 1.725, 0.889], [8.853, 0.537, 3.336], [2.043, 7.691, 7.772], [7.514, 6.164, 7.356], [1.896, 4.624, 2.383], [1.297, 9.236, 3.549], [6.368, 4.324, 0.81], [6.192, 4.983, 9.225], [7.337, 8.017, 2.44], [3.372, 11.181, 4.321], [6.956, 10.324, 1.407], [11.05, 8.04, 6.23], [4.633, 7.317, 8.487], [9.707, 10.674, 1.366], [1.882, 2.756, 7.857], [7.765, 7.593, 5.134], [6.266, 1.198, 5.247], [9.989, 2.587, 1.676], [5.099, 1.629, 10.732], [9.874, 6.595, 4.655], [3.238, 4.834, 4.927], [0.555, 7.436, 1.563], [3.282, 8.608, 1.542], [10.756, 3.131, 8.843], [4.722, 6.402, 2.956], [0.862, 7.181, 10.43], [9.264, 2.209, 5.08], [3.611, 3.233, 0.835], [8.51, 3.351, 10.389], [3.289, 2.346, 5.363], [5.557, 7.52, 0.178], [6.396, 0.264, 9.027], [4.339, 2.189, 7.886], [1.221, 4.47, 6.224], [3.619, 5.167, 7.994], [0.297, 0.399, 7.816], [9.663, 8.612, 3.139], [10.76, 10.196, 5.028], [2.92, 5.573, 10.926], [0.888, 9.999, 0.058], [6.821, 8.679, 9.337], [1.686, 10.139, 6.465], [3.075, 8.198, 10.215], [1.122, 6.724, 4.227], [7.268, 5.307, 3.716], [8.735, 6.077, 10.764], [4.901, 1.031, 2.193], [9.705, 4.777, 6.397], [10.066, 9.914, 9.042], [4.123, 10.21, 8.441], [10.321, 6.284, 8.161], [7.61, 10.042, 4.409], [8.934, 8.578, 7.333], [4.2, 8.802, 5.945], [1.24, 2.77, 10.864], [9.552, 6.159, 1.929], [1.222, 5.233, 8.823], [5.199, 3.321, 3.218], [0.522, 1.15, 3.674], [11.278, 4.806, 0.206], [6.561, 9.86, 6.78], [11.179, 3.839, 3.925], [5.515, 6.761, 5.793], [9.874, 8.454, 11.245], [5.339, 9.179, 3.758], [8.97, 11.193, 6.969], [5.256, 4.274, 6.381], [2.591, 0.751, 9.532], [8.309, 10.927, 10.422]], "Ta": [[9.189, 6.765, 6.621], [11.143, 8.275, 4.331], [2.037, 4.221, 0.539], [0.959, 1.575, 9.033], [10.299, 2.196, 3.514], [8.417, 6.71, 3.337], [8.39, 10.04, 2.612], [10.293, 10.343, 10.896], [3.213, 3.586, 6.736], [7.405, 4.793, 10.627], [5.62, 5.816, 7.51], [6.65, 0.204, 11.172], [5.35, 2.653, 1.358], [4.487, 0.834, 9.101], [1.433, 4.948, 4.237], [1.778, 8.405, 0.457], [5.114, 8.575, 10.052], [6.197, 8.726, 5.356], [2.549, 6.445, 9.159], [11.085, 4.592, 7.636], [3.077, 9.172, 7.262], [10.483, 6.697, 0.296]], "Zr": [[5.298, 5.122, 4.299], [4.648, 1.359, 4.182]]}}, "structure_relaxed_by_dft": {"cubic_cell_side_angstrom": 11.158, "positions_angstrom": {"Hf": [[7.864, 9.994, 8.378], [1.497, 10.746, 4.561], [7.919, 0.491, 5.311], [5.163, 8.008, 2.057], [10.205, 2.949, 11.034], [10.578, 9.727, 7.073]], "O": [[4.994, 10.253, 10.738], [10.686, 0.993, 10.42], [6.943, 1.785, 0.974], [8.725, 0.503, 3.404], [1.952, 7.322, 7.494], [7.472, 6.012, 7.323], [1.844, 4.485, 2.269], [1.322, 9.133, 3.49], [6.32, 4.405, 0.883], [6.01, 4.844, 9.139], [7.277, 7.895, 2.404], [3.387, 10.92, 4.271], [6.825, 10.206, 1.427], [10.928, 7.834, 6.174], [4.56, 7.19, 8.354], [9.662, 10.723, 1.471], [1.738, 2.728, 7.71], [7.755, 7.473, 5.121], [6.119, 1.207, 5.066], [9.79, 2.599, 1.759], [5.092, 1.719, 10.54], [9.832, 6.385, 4.589], [3.242, 4.737, 4.833], [0.575, 7.303, 1.468], [3.383, 8.543, 1.252], [10.589, 3.025, 8.821], [4.67, 6.342, 2.866], [0.587, 7.264, 10.124], [9.097, 2.145, 5.15], [3.645, 3.588, 0.452], [8.363, 3.4, 10.321], [3.048, 2.25, 5.18], [5.566, 7.366, 0.092], [6.409, 0.343, 8.941], [4.236, 2.13, 7.66], [1.289, 4.51, 6.178], [3.594, 5.023, 7.878], [0.358, 0.282, 7.872], [9.583, 8.444, 3.099], [10.666, 10.007, 5.033], [2.706, 6.092, 10.973], [0.905, 9.824, 0.086], [6.657, 8.597, 9.122], [1.695, 9.88, 6.493], [2.927, 8.328, 9.68], [1.193, 6.634, 4.108], [7.241, 5.139, 3.711], [8.573, 6.187, 10.447], [4.58, 1.121, 1.982], [9.644, 4.607, 6.412], [9.961, 9.72, 9.054], [4.175, 10.156, 8.276], [10.36, 6.145, 8.103], [7.542, 9.859, 4.335], [8.86, 8.404, 7.342], [4.208, 8.704, 5.999], [1.201, 2.761, 10.834], [9.362, 6.023, 1.812], [1.332, 4.929, 9.057], [5.02, 3.319, 3.101], [0.505, 1.088, 3.697], [11.057, 4.82, 0.165], [6.601, 9.887, 6.64], [11.052, 3.749, 3.98], [5.483, 6.665, 5.711], [9.553, 8.478, 0.242], [5.263, 9.031, 3.742], [8.958, 11.029, 6.956], [5.236, 4.148, 6.251], [2.624, 0.806, 9.515], [8.239, 10.838, 10.373]], "Ta": [[9.162, 6.618, 6.56], [11.062, 8.134, 4.275], [1.931, 4.384, 0.402], [0.955, 1.559, 9.022], [10.113, 2.102, 3.571], [8.363, 6.559, 3.296], [8.326, 9.882, 2.559], [10.216, 10.266, 10.879], [3.155, 3.486, 6.573], [7.266, 4.856, 10.51], [5.591, 5.664, 7.391], [6.57, 0.279, 11.073], [5.201, 2.749, 1.226], [4.463, 0.832, 8.941], [1.43, 4.844, 4.146], [1.795, 8.179, 0.332], [5.011, 8.51, 9.929], [6.162, 8.622, 5.323], [2.546, 6.316, 8.959], [11.055, 4.441, 7.614], [3.066, 8.909, 7.342], [10.256, 6.725, 0.165]], "Zr": [[5.265, 5.051, 4.197], [4.496, 1.327, 4.005]]}}, "run_times": ["melt and quench on the learned potential PET-MAD-S 1.6 (with VASP's single points, to correct its pressure), 6 runs (97 to 104 atoms): 6,636 to 8,292 s each on 4 vCPUs (AMD EPYC).", "r²SCAN+rVV10 relaxation in VASP, 6 runs (97 to 104 atoms): 793 to 2,073 s each on 16 vCPUs (AMD EPYC, Intel Xeon).", "r²SCAN response to a field in VASP, 4 runs (97 to 104 atoms): 2,027 to 3,632 s each on 16 vCPUs (AMD EPYC).", "r²SCAN+rVV10 force constants in VASP, 4 runs (97 to 104 atoms): 601 to 743 s each on 16 vCPUs (AMD EPYC, Intel Xeon).", "r²SCAN+rVV10 elastic constants in VASP, with no result: 1,324 s on 16 vCPUs (Intel Xeon).", "HSE06 levels in VASP, 4 runs (97 to 104 atoms): 302 to 600 s each on 16 vCPUs (AMD EPYC, Intel Xeon).", "r²SCAN optical spectrum in VASP, 4 runs (97 to 104 atoms): 622 to 1,558 s each on 16 vCPUs (AMD EPYC, Intel Xeon).", "r²SCAN+rVV10 elastic constants in VASP, 5 runs (97 to 104 atoms): 1,275 to 1,949 s each on 16 vCPUs (AMD EPYC, Intel Xeon)."]}